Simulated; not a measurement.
{"formula": "Fe2Ni5Ga", "space_group": "Fmmm", "property": "magnetocrystalline anisotropy and orbital moments", "method": {"name": "r²SCAN with spin–orbit coupling, in the projected form, by second variation, summed by tetrahedra", "program": "dft", "known_error": "On 20 ferromagnetic metals in our tests, given their measured structures and orders, it had the measured easy direction for 16 and the anisotropy constant within a factor of two for 10, but another order can reverse its sign. r²SCAN has no unique form for spins that can tilt. On 60 random magnets with small cells, in the DFT code but with smearing, older PAW data and coarser k-meshes, the spin–orbit part in its multicollinear form, which we trust less, differed from the projected form's by a median of 21%, and had the other sign for 6. In the projected form, second variation came within 10% of self-consistent runs for 56 of the 58 of those that had both."}, "notes": ["The anisotropy field is 2K/M, the magnetic hardness is √(K/μ₀M²), and the bound on the energy product is for a coercivity as large as that field.", "The anisotropy is for 0 K, and includes the dipolar energy. We haven't tested the orbital moments against measurements.", "An element's sites are numbered as they come in the structure.", "The remaining notes are on the crystal's structure and ground state.", "r²SCAN puts the magnetic metals Cr, Fe and Co too low in energy beside many of their compounds, so one that has been made can seem unstable, most of all where that element is among its competing phases.", "r²SCAN can give a metal moments that are too large, or that the real one lacks, and can choose the wrong order."], "structure": {"cell": {"a": 5.04, "b": 6.927, "c": 10.237}, "sites": [["Fe", "8i", 0, 0, 0.2454], ["Ni", "4a", 0, 0, 0], ["Ni", "16j", 0.25, 0.25, 0.1254], ["Ga", "4b", 0, 0, 0.5]], "relaxed_in": "r²SCAN", "starting_structure": "a calculated one from the Alexandria database"}, "values": {"anisotropy_constant_MJ_per_m3": 0.57, "anisotropy_energy_meV_per_magnetic_atom": 0.053, "easy_axis": "c", "hard_axis": "b", "direction_is_clear_of_the_k_point_error": true, "anisotropy_field_T": 1.3, "magnetic_hardness_parameter": 0.76, "bound_on_the_energy_product_kJ_per_m3": 242, "spin_magnetisation_T": 1.1, "orbital_moments_μB": {"spins along c": {"Fe": 0.056, "Ni1": 0.033, "Ni2": 0.032}, "spins along a": {"Fe": 0.049, "Ni1": 0.041, "Ni2": 0.032}}}, "ground_state": {"method": "r²SCAN", "program": "dft", "energy_above_hull_meV_per_atom": 30, "magnetic_order": "ferromagnetic"}, "notes_on_the_results": {"notes": ["Spin–orbit coupling is added to the collinear state by second variation. In r²SCAN the spin moments within atomic spheres are Fe 3.03, Ni1 0.48, Ni2 0.61, Ga −0.04 μB. The magnetic atoms are taken to be those of Fe and Ni2.", "The easiest direction is c. Spins along a cost 0.053 meV per magnetic atom more, and along b, the hardest, 0.065. The barrier between the first two is K = 0.57 MJ/m³, to within about 0.02 from the k-points and how they are summed.", "In meV per magnetic atom, the energy along a less that along c is made of +0.076 from spin–orbit coupling in second variation with smearing, +0.002 from removing the smearing and −0.025 from the dipolar fields between the atoms (without a sample's shape). Half the change in each element's spin–orbit energy is Fe +0.047, Ni +0.029, Ga +0.001. That splits what two elements cause together equally between them, and would add up to the first part if second order were exact.", "Orbital moments are means over a site's atoms, projected on orthogonalised (Löwdin) atomic orbitals, in second variation, and positive where parallel to the atom's spin.", "The dipolar part is summed over the spin density of the run without spin–orbit coupling. It leaves out each atom's field on itself, taking an atom to be all the points that lie nearest to it.", "In its projected form, r²SCAN sees the spin density only along the direction that is being tested, so a tilt of the spins away from that direction has no exchange field.", "The finest k-mesh has 4,032 points. The directions' energies are summed on it by tetrahedra, which have no smearing but converge more slowly with the k-mesh. The density, the spin and orbital moments and the elements' shares have a Gaussian smearing of 0.1 eV. The PAW data and the cutoff, of 561 eV, are the defaults of the DFT code."]}, "run_times": {"this_property": ["r²SCAN single point (8 atoms, 504 k-points, spin-polarised): 39 s on 4 vCPUs (Intel Xeon).", "NumPy and SciPy, dipolar sum over the spin density: 4 s on 4 vCPUs (Intel Xeon).", "r²SCAN single point with force-theorem magnetic anisotropy, continued from the converged state (8 atoms, 504 k-points, 4,032-point k-mesh for the non-self-consistent bands, spin-polarised): 9.4 min on 4 vCPUs (Intel Xeon).", "Together these used 41 vCPU-minutes."]}}